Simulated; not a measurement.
{"formula": "CaFe2NpO6", "space_group": "P1", "property": "electric field gradients and quadrupole couplings", "method": {"name": "r²SCAN+U (U = 2.5 eV on Fe and 1 eV on Np)", "program": "dft", "known_error": "In our tests on 74 crystals, none a known magnet or with a U, 83 quadrupole couplings lay typically 10% from the measured ones, but small ones can be far off, and in four salts with nearly degenerate d orbitals Fe's Mössbauer splittings were mostly 1.6 to 3 times too large."}, "notes": ["The gradients are for atoms at rest. Vzz is the tensor's principal value of largest size. A coupling is the size of eQVzz/h, for the isotope's tabulated quadrupole moment Q (Stone, IAEA, INDC(NDS)-0833, 2021). A site's number counts its element's sites in the structure's order.", "Spin–orbit coupling is left out, which can move the gradients at and beside Np. In our tests it moved some heavy elements' by next to nothing, and Bi's in Bi₂Se₃ by over half.", "The gradients are those of the magnetic state, whose order, uneven filling of the orbitals or slight distortion can give a site a gradient or an asymmetry that the structure's symmetry forbids. Where it makes a site's atoms differ, the largest is given. An NQR line leaves out the hyperfine field of that order, which would split it.", "The remaining notes are on the crystal's structure and ground state.", "The ground state's moments on neptunium are the spins alone, without the orbital moments that spin–orbit coupling brings. The real moments on neptunium, and their order, may be quite different, or they may vanish.", "In our tests on oxides, the gap in r²SCAN with a U missed measured ones by 0.5 eV on average, and was about as often too wide as too narrow.", "With spin–orbit coupling a gap in r²SCAN+U is usually too narrow, so it needn't be nearer the real one than the gap without.", "r²SCAN+U can choose the wrong magnetic order, or give one to a crystal that really has none."], "caution": "Some of these results are doubtful; see the notes after them.", "values": {"sites": {"Ca": {"Vzz_1e21_V_per_m2": -1.35, "asymmetry": 0.93, "isotope": "43Ca", "quadrupole_coupling_size_MHz": 1.33, "highest_NQR_line_MHz": 0.26}, "Fe1": {"Vzz_1e21_V_per_m2": 14.9, "asymmetry": 0.23}, "Fe2": {"Vzz_1e21_V_per_m2": 12.4, "asymmetry": 0.51}, "Np": {"Vzz_1e21_V_per_m2": null}, "O1": {"Vzz_1e21_V_per_m2": -3.78, "asymmetry": 0.26, "Vzz_axis": "at 77° to its shortest bond (to Fe)", "isotope": "17O", "quadrupole_coupling_size_MHz": 2.34, "highest_NQR_line_MHz": 0.693}, "O2": {"Vzz_1e21_V_per_m2": -2.65, "asymmetry": 0.32, "Vzz_axis": "at 81° to its shortest bond (to Np)", "isotope": "17O", "quadrupole_coupling_size_MHz": 1.64, "highest_NQR_line_MHz": 0.483}, "O3": {"Vzz_1e21_V_per_m2": -2.95, "asymmetry": 0.54, "Vzz_axis": "at 80° to its shortest bond (to Fe)", "isotope": "17O", "quadrupole_coupling_size_MHz": 1.83, "highest_NQR_line_MHz": 0.521}, "O4": {"Vzz_1e21_V_per_m2": -3.17, "asymmetry": 0.48, "Vzz_axis": "at 68° to its shortest bond (to Fe)", "isotope": "17O", "quadrupole_coupling_size_MHz": 1.96, "highest_NQR_line_MHz": 0.565}, "O5": {"Vzz_1e21_V_per_m2": -2.71, "asymmetry": 0.6, "Vzz_axis": "at 71° to its shortest bond (to Fe)", "isotope": "17O", "quadrupole_coupling_size_MHz": 1.68, "highest_NQR_line_MHz": 0.474}, "O6": {"Vzz_1e21_V_per_m2": 3.1, "asymmetry": 0.95, "Vzz_axis": "at 30° to its shortest bond (to Fe)", "isotope": "17O", "quadrupole_coupling_size_MHz": 1.92, "highest_NQR_line_MHz": 0.511}}}, "structure": {"cell": {"a": 5.413, "b": 5.488, "c": 5.756, "alpha": 90.53, "beta": 116.39, "gamma": 119.47}, "sites": [["Ca", "1a", 0, 0, 0], ["Fe", "1a", 0.5665, 0.2755, 0.8502], ["Fe", "1a", 0.5998, 0.8217, 0.3825], ["Np", "1a", 0.9832, 0.4906, 0.4667], ["O", "1a", 0.0967, 0.2094, 0.6638], ["O", "1a", 0.1194, 0.4367, 0.2049], ["O", "1a", 0.4681, 0.8854, 0.661], ["O", "1a", 0.5232, 0.1044, 0.1712], ["O", "1a", 0.7778, 0.6874, 0.2092], ["O", "1a", 0.7949, 0.5562, 0.6864]], "relaxed_in": "r²SCAN+U (U = 2.5 eV on Fe and 1 eV on Np)", "starting_structure": "a calculated one from the Alexandria database"}, "ground_state": {"method": "r²SCAN+U", "program": "dft", "energy_above_hull_meV_per_atom": 178, "magnetic_order": "ferrimagnetic"}, "notes_on_the_results": {"notes": ["In 10²¹ V/m², Vzz comes out as +12.3 (asymmetry 0.16) at Np. That isn't given as a value, since the f shell may be partly filled, and this calculation can't be relied on for which of its orbitals are filled.", "By Löwdin's projections, O1's p orbital along the axis of Vzz holds 1.71 electrons, and the two across it 1.62 each on average; O4's p orbital along the axis of Vzz holds 1.71 electrons, and the two across it 1.63 each on average; O6's p orbital along the axis of Vzz holds 1.57 electrons, and the two across it 1.68 each on average. These counts move charge from anions to cations, so they compare only between sites with like neighbours, and to about 0.03 electron. In our tests an imbalance of under 0.2 electron followed the gradient poorly.", "Where the asymmetry is near 1, Vzz's sign and axis say little.", "The remaining notes are on the crystal's structure and ground state.", "The electrons with a U may settle in several states, and this is the lowest that a search found in this cell."]}, "run_times": {"this_property": ["r²SCAN+U single point with electric field gradients (10 atoms, 7×7×7 k-mesh, spin-polarised): 67 s on 16 vCPUs (Intel Xeon).", "r²SCAN+U single point (10 atoms, 7×7×7 k-mesh, spin-polarised): 89 s on 16 vCPUs (Intel Xeon).", "Together these used 42 vCPU-minutes."]}}